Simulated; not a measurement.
{"formula": "YFePdSi2", "space_group": "I-4m2", "property": "magnetic ordering temperature, exchange couplings and magnons", "method": {"name": "r²SCAN linear response, with a classical Monte Carlo", "program": "The DFT code and UppASD 6.0.2"}, "notes": ["The spins are turned slightly, with all the electrons free to relax, and the energy is mapped on E = −Σ J e·e over pairs of unit vectors, so a positive J favours parallel spins.", "The model leaves out anisotropy, which can hold a collinear order against a small gain.", "The Curie–Weiss temperature is much rougher than an ordering temperature, and can have the wrong sign where couplings compete.", "A coupling's neighbours are the number of such pairs that an atom of its first site has, on average.", "The remaining notes are on the crystal's structure and ground state.", "r²SCAN puts the magnetic metals Cr, Fe and Co too low in energy beside many of their compounds, so one that has been made can seem unstable, most of all where that element is among its competing phases.", "r²SCAN can give a metal moments that are too large, or that the real one lacks, and can choose the wrong order."], "caution": "Some of these results are doubtful; see the notes after them.", "structure": {"cell": {"a": 4.083, "c": 9.801}, "sites": [["Y", "2a", 0, 0, 0], ["Fe", "2c", 0, 0.5, 0.25], ["Pd", "2d", 0, 0.5, 0.75], ["Si", "4e", 0, 0, 0.377]], "relaxed_in": "r²SCAN", "starting_structure": "a calculated one from the Open Quantum Materials Database"}, "values": {"neel_temperature_K": null, "mean_field_temperature_K": null, "curie_weiss_temperature_K": -87, "model_keeps_the_order": false, "magnon_bandwidth_meV": null, "mean_spins_with_what_they_induce_μB": {"Fe": 2.25}, "chief_couplings": [{"pair": "Fe–Fe", "distance_Å": 4.08, "neighbours": 4, "spins": "opposed", "J_meV": -19.9}, {"pair": "Fe–Fe", "distance_Å": 5.69, "neighbours": 4, "spins": "opposed", "J_meV": 8.1}, {"pair": "Fe–Fe", "distance_Å": 5.69, "neighbours": 4, "spins": "parallel", "J_meV": 3.0}, {"pair": "Fe–Fe", "distance_Å": 5.77, "neighbours": 4, "spins": "parallel", "J_meV": 6.2}, {"pair": "Fe–Fe", "distance_Å": 8.11, "neighbours": 8, "spins": "parallel", "J_meV": -1.2}, {"pair": "Fe–Fe", "distance_Å": 8.11, "neighbours": 8, "spins": "opposed", "J_meV": 0.2}, {"pair": "Fe–Fe", "distance_Å": 9.13, "neighbours": 4, "spins": "opposed", "J_meV": -0.9}, {"pair": "Fe–Fe", "distance_Å": 9.13, "neighbours": 4, "spins": "opposed", "J_meV": -0.6}, {"pair": "Fe–Fe", "distance_Å": 11.38, "neighbours": 4, "spins": "parallel", "J_meV": 1.2}, {"pair": "Fe–Fe", "distance_Å": 11.38, "neighbours": 4, "spins": "parallel", "J_meV": -0.4}]}, "ground_state": {"method": "r²SCAN", "program": "dft", "energy_above_hull_meV_per_atom": 26, "magnetic_order": "antiferromagnetic"}, "notes_on_the_results": {"notes": ["In this calculation it is a metal.", "All of one atom's couplings add up to: Fe +90.4 meV. In such a sum each counts as positive where it favours this order. The model fades them out between 12 and 24 Å, and each sum is of the faded ones, though the chief couplings are given whole. Pairs that the crystal's symmetry relates have different couplings in this order, which no Heisenberg model on a rigid lattice would give. The couplings are therefore averaged, and then add up to: Fe +119 meV. In the model, parallel spins lie 71 meV per spin above this order, with the structure held.", "In the model this order is stable against every small turn, so no spiral, canting or other order lies lower. That is for the averaged couplings. With those that were calculated, a small turn lowers this order's energy markedly, so a canted state or another order may lie lower.", "In a classical Monte Carlo (UppASD) it orders at 339 K, against 459 K in mean field.", "Magnons, by UppASD's linear spin-wave theory without anisotropy: their band is 138 meV wide, and long waves travel at 46 km/s. The higher magnons would be broadened by the electrons' spin flips.", "Since the couplings that were calculated leave this order far from stable, neither its ordering temperatures nor its magnons count as values.", "The response is on a k-mesh of 675 points, with a smearing of 0.1 eV.", "A metal's distant couplings converge slowly. In our test on 142 metals of up to 16 atoms, by the force theorem, a k-mesh 1.5 times as fine, with the couplings faded out by 36 Å, changed the mean-field temperature by a median 1%. It changed those stiffnesses and magnon speeds that we would give as values by a median 3%, and one in ten by over 14%, and it reversed the order's stability against small turns in 9 of the metals."]}, "run_times": {"this_property": ["r²SCAN single point (10 atoms, 96 k-points, spin-polarised, light settings): 15 s on 4 vCPUs (AMD EPYC).", "r²SCAN single point with exchange couplings (10 atoms, 675 k-points, spin-polarised): 9.6 min on 16 vCPUs (Intel Xeon).", "UppASD, classical Heisenberg Monte Carlo temperature scan with the model's ground state and spin waves (2 spins and 720 couplings per cell, supercells of some thousands of spins): 4.6 min on 2 vCPUs (Intel Xeon).", "Together these used 2.7 vCPU-hours."]}}